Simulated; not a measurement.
{"material": "amorphous SiO₂/largely crystalline HfO₂ with an oxide layer of 75% Bi and 25% La", "family": "dipole layers between amorphous silica and largely crystalline hafnia", "design": {"dopant": "La", "codopant": "Bi", "share": 75}, "added_cations_1e14_per_cm2": {"Bi": 5.44, "La": 1.81}, "method": "Learned potentials made this structure. NEP89 quenched the two films, and PET-MAD relaxed them, and then, with every mass set to 25 u, melted the middle of the stack at 5000 K, held it at 3200 K for 4.5 ps, cooled it to 1400 K in 9 ps and then to 100 K, and relaxed it. r²SCAN at 500 eV (PAW, Γ point, dipole correction) then relaxed it for up to 12 steps, towards 0.12 eV/Å. Atoms tagged 0 stayed where the potentials put them, and those tagged 2 moved as one body. The undoped stacks' and crystalline oxides' values were calculated beforehand in the DFT code, with the same PAW files. A threshold shift is the vacuum step of a blank, which is the same stack with a layer of HfO₂, less this stack's.", "check_against_measurements": "This method missed its check: for six elements, differences between mean shifts were 0.32 V off, where 0.25 was allowed and predicting no change gives 0.44. That supports a large change's direction, and not its size. The other quantities are unchecked. No measured shift was compared for Bi.", "limits": "There is no silicon channel, gate metal or fixed charge, and the layer was put at the interface by hand. The potentials have no explicit long-range electrostatics. PET-MAD's energies favour large dipoles more than r²SCAN's do, so it probably exaggerates differences between layers. The slab's free faces can set its gap. The melt's height is fixed by an assumed volume for each oxide, which the added thickness mostly repeats.", "note": "This is one small glass. Its step scatters from glass to glass by 0.6 to 1.2 V, depending on the layer, so only the mean of many is a prediction. A state's shares are as the DFT code divides it among the atoms, and another division would give other shares.", "zero_of_the_shifts": "The blank only adds HfO₂ to HfO₂, which should shift nothing, yet its vacuum step lies 0.26 ± 0.05 V from that of the stack with no layer, for an unknown cause. So the zero of these shifts is unsure by about that much, and those from the blank were mostly more negative than the measured ones.", "threshold_shift_of_all_cells_V": {"mean": -0.705, "standard_error": 0.06, "cells": 126, "mean_from_the_stack_with_no_layer": -0.448}, "r2SCAN": {"vacuum_step_hafnia_less_silica_eV": -0.624, "slab_gap_eV": 3.456, "highest_filled_state_shares": {"Si": 0.0, "O": 0.87, "Hf": 0.04, "Bi": 0.08, "La": 0.01}, "lowest_empty_state_shares": {"Si": 0.01, "O": 0.43, "Hf": 0.03, "Bi": 0.53, "La": 0.0}, "threshold_shift_V": -1.308, "largest_force_left_eV_per_angstrom": 0.078, "dopants": {"Bi": {"effective_coordination_number": 3.87, "oxygen_bond_angstrom": 2.198, "share_of_its_oxygens_on_Si": 0.37, "share_of_its_oxygens_on_Hf": 0.58}, "La": {"effective_coordination_number": 5.11, "oxygen_bond_angstrom": 2.421, "share_of_its_oxygens_on_Si": 0.36, "share_of_its_oxygens_on_Hf": 0.55}}, "Si_O_Si_bridges": 43, "oxygens_on_one_Si": 10, "O_O_bonds": 0}, "structure_from_the_learned_potentials": {"cell_angstrom": [10.5, 10.5, 30.0], "elements": "Si O O O O Si Si O O O Si O Si O O Si Si O Si Si O O O O O O O Si O O Si O O O O O O O Si O Si Si O O Si O Si O O O O Si O O O O Si O O O Si O O Si O O Si O O Si Si Si O Hf Hf O O O O O O O O Hf O Hf O O O O O Hf O Hf O Hf O O O O O Hf Hf O O Hf Hf O O O O O Hf Hf O O O O Hf Hf O O O O Hf Hf O O O O Hf Hf O O Hf Hf O Hf Hf O O O Hf O Bi O Bi O Bi La Bi O O O O O Bi O Bi O O O La O", "tags": "00000101101101110010101010110010110000110110010101101101111000011010010022122212111111222121212112212111221211122211112212211211122222211221221111111111111111111111", "positions_angstrom": [[2.89, 8.423, 5.984], [7.888, 6.806, 6.332], [8.286, 2.009, 7.31], [9.665, 8.575, 5.836], [4.387, 8.602, 5.408], [7.512, 3.433, 17.169], [6.776, 9.222, 8.865], [4.099, 3.091, 10.138], [10.079, 3.202, 13.286], [8.072, 8.752, 8.001], [1.566, 9.132, 11.371], [9.447, 4.427, 10.9], [1.938, 3.24, 7.051], [7.405, 0.13, 9.378], [3.745, 8.799, 18.94], [8.749, 5.69, 10.13], [1.843, 8.073, 8.525], [3.144, 2.26, 6.571], [10.009, 7.228, 12.448], [1.388, 6.0, 6.525], [6.421, 2.003, 10.718], [4.971, 0.527, 5.818], [3.9, 10.101, 14.744], [1.742, 9.541, 5.626], [7.157, 5.658, 10.543], [8.966, 5.626, 8.52], [0.943, 7.925, 12.213], [6.793, 5.823, 12.129], [0.643, 9.047, 7.984], [0.4, 2.81, 6.746], [0.066, 1.144, 10.376], [2.182, 4.626, 6.288], [3.454, 7.637, 13.767], [5.349, 5.292, 12.604], [7.006, 9.18, 5.573], [5.868, 2.868, 6.263], [1.496, 6.551, 8.057], [10.315, 5.756, 6.228], [3.722, 9.172, 13.437], [6.19, 8.477, 10.17], [8.16, 8.385, 6.407], [7.598, 0.865, 10.796], [7.374, 10.154, 11.89], [10.125, 0.452, 6.356], [8.85, 5.644, 6.896], [1.463, 1.967, 10.739], [0.329, 9.528, 6.446], [2.203, 8.371, 10.063], [4.987, 1.571, 8.322], [9.097, 1.469, 11.029], [10.421, 5.751, 13.001], [9.874, 1.693, 7.328], [0.425, 10.152, 10.882], [6.143, 2.748, 13.898], [2.157, 7.042, 5.548], [6.84, 7.451, 12.441], [6.386, 8.853, 11.756], [2.101, 4.29, 11.299], [9.34, 7.022, 10.932], [5.635, 9.435, 7.738], [4.702, 1.822, 6.73], [6.578, 3.609, 8.624], [3.113, 8.473, 7.601], [9.48, 4.469, 12.561], [7.876, 4.799, 16.402], [1.97, 3.516, 8.636], [2.441, 3.253, 10.157], [10.328, 1.296, 8.812], [8.047, 4.34, 6.432], [5.53, 2.602, 9.477], [7.188, 3.207, 7.154], [5.518, 9.542, 6.125], [3.508, 2.145, 22.764], [0.007, 0.674, 24.157], [1.627, 2.381, 19.106], [7.003, 2.144, 22.769], [5.252, 4.632, 24.534], [5.258, 7.073, 24.585], [7.08, 1.127, 18.987], [5.259, 9.881, 24.53], [4.221, 0.952, 17.77], [8.994, 7.499, 16.627], [8.774, 0.743, 20.825], [3.506, 4.907, 20.348], [3.849, 2.243, 15.143], [0.051, 4.999, 20.448], [0.004, 4.672, 22.577], [0.002, 7.396, 22.772], [0.012, 9.923, 22.573], [8.669, 3.536, 20.942], [1.76, 9.878, 24.528], [5.306, 7.423, 19.381], [3.504, 4.673, 22.578], [3.506, 10.029, 20.505], [0.005, 2.147, 22.771], [7.002, 4.93, 20.49], [10.046, 6.057, 18.541], [3.505, 7.393, 22.774], [8.753, 4.632, 24.532], [8.183, 10.145, 15.493], [7.009, 7.391, 22.766], [2.82, 0.619, 16.315], [8.646, 7.525, 19.211], [10.372, 0.98, 18.91], [1.759, 1.82, 24.58], [3.508, 0.674, 24.155], [5.27, 2.188, 18.952], [8.751, 7.076, 24.592], [10.462, 3.545, 19.045], [1.74, 6.04, 20.276], [8.731, 2.38, 17.182], [3.511, 9.918, 22.574], [7.006, 5.926, 24.161], [8.754, 3.262, 23.059], [5.262, 6.063, 20.868], [8.729, 8.759, 20.903], [8.786, 6.103, 20.706], [3.882, 6.155, 18.73], [7.004, 0.676, 24.16], [8.755, 8.512, 23.057], [5.298, 8.78, 20.973], [1.753, 4.628, 24.533], [8.759, 9.885, 24.525], [1.238, 0.878, 14.888], [8.802, 2.194, 19.399], [1.754, 8.509, 23.056], [1.755, 9.602, 17.061], [1.943, 0.782, 20.294], [3.477, 3.337, 18.986], [5.253, 1.825, 24.587], [5.254, 3.264, 23.059], [5.258, 8.51, 23.058], [1.749, 7.07, 24.586], [7.006, 9.922, 22.576], [0.0, 5.924, 24.162], [6.985, 10.181, 20.445], [1.74, 3.585, 20.93], [1.756, 3.262, 23.057], [3.502, 5.924, 24.164], [6.978, 8.805, 18.953], [8.753, 1.824, 24.586], [7.006, 4.669, 22.578], [0.007, 10.072, 20.436], [5.087, 0.79, 20.441], [3.24, 5.977, 12.317], [1.728, 8.813, 20.856], [5.841, 1.161, 15.178], [5.085, 9.343, 12.535], [9.832, 5.582, 16.531], [1.747, 2.479, 13.455], [4.889, 4.162, 14.842], [2.993, 4.551, 13.84], [6.958, 6.299, 18.917], [10.28, 8.797, 18.883], [1.635, 2.002, 17.181], [2.629, 9.851, 12.352], [1.866, 7.799, 18.512], [9.245, 8.067, 13.571], [7.749, 8.22, 15.057], [5.377, 3.517, 20.755], [7.965, 5.052, 12.969], [6.063, 2.775, 16.793], [10.156, 0.328, 16.55], [7.192, 3.666, 18.79]]}, "structure_after_r2SCAN": {"cell_angstrom": [10.5, 10.5, 30.0], "elements": "Si O O O O Si Si O O O Si O Si O O Si Si O Si Si O O O O O O O Si O O Si O O O O O O O Si O Si Si O O Si O Si O O O O Si O O O O Si O O O Si O O Si O O Si O O Si Si Si O Hf Hf O O O O O O O O Hf O Hf O O O O O Hf O Hf O Hf O O O O O Hf Hf O O Hf Hf O O O O O Hf Hf O O O O Hf Hf O O O O Hf Hf O O O O Hf Hf O O Hf Hf O Hf Hf O O O Hf O Bi O Bi O Bi La Bi O O O O O Bi O Bi O O O La O", "tags": "00000101101101110010101010110010110000110110010101101101111000011010010022122212111111222121212112212111221211122211112212211211122222211221221111111111111111111111", "positions_angstrom": [[2.89, 8.423, 5.984], [7.888, 6.806, 6.332], [8.286, 2.009, 7.31], [9.665, 8.575, 5.836], [4.387, 8.602, 5.408], [7.605, 3.682, 16.863], [6.776, 9.222, 8.865], [4.095, 3.081, 10.127], [9.903, 3.252, 13.314], [8.072, 8.752, 8.001], [1.515, 9.137, 11.358], [9.345, 4.451, 10.909], [1.938, 3.24, 7.051], [7.396, 0.134, 9.372], [3.842, 9.053, 18.616], [8.7, 5.721, 10.114], [1.843, 8.073, 8.525], [3.144, 2.26, 6.571], [9.932, 7.265, 12.417], [1.388, 6.0, 6.525], [6.412, 1.999, 10.71], [4.971, 0.527, 5.818], [3.967, 10.195, 14.627], [1.742, 9.541, 5.626], [7.098, 5.739, 10.467], [8.966, 5.626, 8.52], [0.891, 7.931, 12.212], [6.687, 5.884, 12.039], [0.643, 9.047, 7.984], [0.4, 2.81, 6.746], [0.052, 1.152, 10.376], [2.182, 4.626, 6.288], [3.507, 7.718, 13.719], [5.221, 5.345, 12.416], [7.006, 9.18, 5.573], [5.868, 2.868, 6.263], [1.496, 6.551, 8.057], [10.315, 5.756, 6.228], [3.723, 9.255, 13.351], [6.184, 8.462, 10.14], [8.16, 8.385, 6.407], [7.595, 0.872, 10.789], [7.373, 10.154, 11.872], [10.125, 0.452, 6.356], [8.85, 5.644, 6.896], [1.445, 1.978, 10.738], [0.329, 9.528, 6.446], [2.172, 8.361, 10.065], [4.987, 1.571, 8.322], [9.086, 1.486, 11.02], [10.292, 5.782, 12.996], [9.874, 1.693, 7.328], [0.38, 10.144, 10.844], [6.235, 2.908, 13.719], [2.157, 7.042, 5.548], [6.742, 7.49, 12.427], [6.35, 8.886, 11.708], [2.107, 4.306, 11.27], [9.298, 7.057, 10.894], [5.635, 9.435, 7.738], [4.702, 1.822, 6.73], [6.578, 3.609, 8.624], [3.113, 8.473, 7.601], [9.32, 4.508, 12.568], [7.975, 5.045, 16.093], [1.97, 3.516, 8.636], [2.441, 3.245, 10.154], [10.328, 1.296, 8.812], [8.047, 4.34, 6.432], [5.527, 2.604, 9.475], [7.188, 3.207, 7.154], [5.518, 9.542, 6.125], [3.588, 2.4, 22.438], [0.087, 0.929, 23.832], [1.702, 2.637, 18.774], [7.083, 2.399, 22.443], [5.333, 4.887, 24.208], [5.338, 7.328, 24.259], [7.158, 1.391, 18.687], [5.339, 10.136, 24.204], [4.315, 1.204, 17.485], [8.997, 7.744, 16.463], [8.856, 1.006, 20.51], [3.586, 5.148, 20.039], [3.888, 2.398, 14.855], [0.121, 5.242, 20.136], [0.084, 4.927, 22.251], [0.082, 7.651, 22.446], [0.093, 10.178, 22.247], [8.768, 3.799, 20.621], [1.84, 10.134, 24.202], [5.382, 7.669, 19.072], [3.585, 4.928, 22.253], [3.604, 10.291, 20.179], [0.086, 2.402, 22.445], [7.091, 5.201, 20.176], [10.162, 6.327, 18.265], [3.586, 7.648, 22.449], [8.834, 4.887, 24.207], [8.15, 10.346, 15.28], [7.09, 7.647, 22.44], [2.888, 0.797, 16.086], [8.712, 7.789, 18.89], [10.462, 1.254, 18.613], [1.84, 2.075, 24.255], [3.588, 0.929, 23.83], [5.354, 2.457, 18.662], [8.832, 7.331, 24.266], [10.545, 3.813, 18.699], [1.822, 6.284, 20.01], [8.799, 2.606, 16.866], [3.592, 10.173, 22.248], [7.086, 6.181, 23.835], [8.834, 3.517, 22.734], [5.341, 6.319, 20.56], [8.793, 9.021, 20.582], [8.854, 6.364, 20.392], [3.944, 6.403, 18.433], [7.085, 0.931, 23.834], [8.835, 8.767, 22.731], [5.383, 9.036, 20.65], [1.833, 4.883, 24.207], [8.84, 10.14, 24.199], [1.292, 0.958, 14.652], [8.883, 2.455, 19.09], [1.835, 8.764, 22.731], [1.796, 9.847, 16.86], [2.038, 1.029, 19.953], [3.558, 3.591, 18.668], [5.334, 2.08, 24.261], [5.335, 3.519, 22.733], [5.339, 8.765, 22.732], [1.83, 7.326, 24.261], [7.086, 10.177, 22.25], [0.081, 6.179, 23.837], [7.066, 10.434, 20.127], [1.813, 3.823, 20.597], [1.836, 3.517, 22.731], [3.583, 6.179, 23.838], [7.049, 9.071, 18.618], [8.834, 2.08, 24.26], [7.087, 4.925, 22.252], [0.08, 10.332, 20.111], [5.169, 1.051, 20.134], [3.14, 6.117, 12.257], [1.81, 9.05, 20.488], [5.93, 1.324, 14.996], [5.027, 9.437, 12.378], [9.92, 5.859, 16.259], [1.67, 2.745, 13.424], [4.919, 4.299, 14.654], [2.908, 4.788, 13.82], [7.025, 6.549, 18.593], [10.317, 9.081, 18.558], [1.702, 2.256, 16.838], [2.58, 9.864, 12.306], [1.952, 8.017, 18.298], [9.16, 8.13, 13.507], [7.661, 8.411, 14.975], [5.461, 3.774, 20.427], [7.82, 5.125, 12.923], [6.136, 3.031, 16.523], [10.202, 0.503, 16.302], [7.31, 3.936, 18.478]]}, "run_times": ["melt and quench of 2 cells with the learned potential PET-MAD, 64 runs (164 atoms): 2,636 to 8,797 s each on 4 vCPUs (AMD EPYC, Intel Xeon).", "r²SCAN relaxation, 127 runs (164 atoms): 116 to 1,249 s each on 16 vCPUs (AMD EPYC, Intel Xeon).", "HSE06 single point, 4 runs (164 atoms): 659 to 1,110 s each on 16 vCPUs (Intel Xeon)."]}